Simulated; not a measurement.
{"fragment": "CNC(CH2)NC", "formula": "C4H2N2", "face": "Ni(111)", "about": "Part of a network of reactions for the thermal atomic layer deposition of Ni on itself. The slab was cut from the crystal at rev-vdW-DF2's lattice (a = 3.497 Å), and is 6.1 Å thick, with its lowest 50% of atoms held. It's a magnet in rev-vdW-DF2, with up to 0.7 μB on an atom, and the learned potentials that proposed its structures take no spin. In rev-vdW-DF2's tests of this slab with Cl, CO and an adatom, a finer k-mesh than the energies' moved an energy of adsorption by up to 0.01 eV (0.8%), a wider cell (where the site was the same) by 0.007 eV (0.4%), and more held layers by 0.01 eV (0.6%), where the percentages are of those energies' mean size. r²SCAN+rVV10 makes the clean slab a stronger magnet than rev-vdW-DF2 does (0.81 μB an atom against 0.65), and can stand apart on it: counted from CH₄ and H₂, it puts a C atom 0.48 eV higher, against at most 0.13 on the pure metals without spin.", "method": "Plane-wave PAW DFT. rev-vdW-DF2 made the structures and vibrations, from starts that learned potentials proposed, and r²SCAN+rVV10, optB88-vdW and RPBE are single points on those structures. optB88-vdW is close kin to rev-vdW-DF2, so their agreement shows little, and RPBE has no dispersion, so it binds large fragments too weakly. A star marks what is adsorbed. Each fragment is alone in its cell on a clean face, where a film that grows is crowded and rough. Energies are electronic, with no zero-point energy unless they say so. The slab is Ni64, with its lowest 32 atoms held, in a cell of 0.85 nm² by 25 Å, with a dipole correction. Its k-mesh is 2×2 shifted for structures and 3×3 shifted for energies, which are extrapolated from a Gaussian smearing of 0.2 eV. Each energy had a search for lower electronic states. rev-vdW-DF2's also tested for a magnet, and the other methods have spin only where it found one. Free molecules and solids were relaxed in rev-vdW-DF2 too, in cells and meshes of their own, and each method has one cutoff for them and the slab. Atoms count as bonded within 1.22 times the sum of their covalent radii plus 0.1 Å, and hollows of different stacking aren't told apart. Wavenumbers are with the slab held still, so by the reduced mass the stretch of a bond to one of its atoms is too low, by up to about half where that atom is much the lighter.", "search": "The learned potential PET-MAD relaxed 112 starts, which were made by docking it at random sites. It then tried 96 changes to the lowest. Another learned potential relaxed 144 more starts. DFT relaxed 5 of the proposed structures.", "known_errors": ["Against 9 binding energies of H, O and small molecules on Ru, Rh and Ir, derived from measurements, the mean absolute error was 0.33 eV (29% of the mean size) in rev-vdW-DF2, 0.49 (43%) in r²SCAN+rVV10, 0.33 (29%) in optB88-vdW and 0.29 (25%) in RPBE. In rev-vdW-DF2, all of them were too strong. RPBE's error is mostly that of NH₃ and two alkanes, which it binds too weakly or not at all. In rev-vdW-DF2, 7 differences between them of over 0.2 eV (0.61 on average) were 25% off, and 100% had the right sign. So rev-vdW-DF2 missed our pass mark (0.2 eV and 25%, with differences under 50% off and 85% right in sign). Trends between faces are barely tested. No measured case had a halogen, a precursor or a large ligand, or was on Mo or a compound.", "A random 75 early fragments were searched again, about three times as hard and from another seed. In rev-vdW-DF2 that found a state over 0.1 eV lower (3% of a mean formation energy) in 6 of them, by at most 0.8 eV. The larger ones among them had had about 50 to 65 starts on PET-MAD, where later ones have 112."], "formation_energy_eV": {"reaction": "4 CH4(g) + 2 NH3(g) → CNC(CH2)NC* + 10 H2(g)", "rev-vdW-DF2": 6.1, "r²SCAN+rVV10": 7.12, "optB88-vdW": 6.02, "RPBE": 7.74, "range": "1.72 eV, 26% of their mean size (1.10 eV without RPBE)", "signs": "agree"}, "in_rev-vdW-DF2": {"bonded": "C to 3 Ni (×2)", "bonds_to_the_slab_Å": {"C1–Ni(s)": [1.86, 1.94, 1.98], "C8–Ni(s)": [1.86, 1.94, 1.98]}, "own_bonds_Å": {"C1–N2": 1.25, "N2–C3": 1.39, "C3–C4": 1.36, "C4–H5": 1.09, "C4–H6": 1.09, "C3–N7": 1.39, "N7–C8": 1.25}, "bader_charge_e": -0.73, "bader_charges_e": {"C1": 0.36, "N2": -1.2, "C3": 0.8, "C4": 0.01, "H5": 0.06, "H6": 0.06, "N7": -1.2, "C8": 0.36}, "work_function_eV": {"clean": 5.33, "with_it": 4.95}, "d_band_centre_of_the_bonded_atoms_when_clean_eV": -1.46, "moment_of_the_cell_μB": {"clean": 41.45, "with_it": 39.16}, "largest_move_of_a_slab_atom_Å": 0.09, "wavenumbers_cm-1": "59 141 174 177 237 287 312 337 396 418 564 612 643 660 849 862 923 1172 1356 1540 1559 1643 3097 3201", "poses_and_their_eV_above_it_on_the_structures_mesh": [["C to 3 Ni (×2)", 0.0], ["C to 3 Ni (×2)", 0.02], ["C to 3 Ni (×2); N to 1 Ni (×2); C to 1 Ni", 0.59], ["C to 3 Ni (×2); N to 1 Ni (×2); C to 1 Ni", 0.64]], "structure_Å": "C1 0.00 0.00 1.36; N2 -0.17 -0.07 2.60; C3 -0.80 -1.08 3.31; C4 -0.87 -1.04 4.67; H5 -1.37 -1.84 5.21; H6 -0.43 -0.21 5.21; N7 -1.37 -2.13 2.60; C8 -1.34 -2.31 1.36; Ni(s) -0.05 -1.52 0.09; Ni(s) -1.28 0.66 0.06; Ni(s) 1.20 0.63 0.09; Ni(s) -1.28 -3.67 0.09; Ni(s) -2.55 -1.53 0.06"}, "run_times": ["a search for a fragment's poses with the learned potential PET-MAD (72 atoms): 586 s on 16 vCPUs (Intel Xeon).", "relaxations with a learned potential, and not DFT (72 atoms): 26 s on one shared H100.", "rev-vdW-DF2 relaxation of a slab, 6 runs (64 to 72 atoms): 78 to 659 s each on 16 vCPUs (AMD EPYC, Intel Xeon).", "rev-vdW-DF2 single point on a slab, with a search for lower electronic states, 3 runs (64 to 72 atoms): 123 to 516 s each on 16 vCPUs (AMD EPYC, Intel Xeon).", "r²SCAN+rVV10 single point on a slab, with a search for lower electronic states, 2 runs (64 to 72 atoms): 859 to 1,583 s each on 16 vCPUs (AMD EPYC, Intel Xeon).", "optB88-vdW single point on a slab, with a search for lower electronic states, 2 runs (64 to 72 atoms): 211 to 463 s each on 16 vCPUs (AMD EPYC, Intel Xeon).", "RPBE single point on a slab, with a search for lower electronic states, 2 runs (64 to 72 atoms): 138 to 187 s each on 16 vCPUs (AMD EPYC, Intel Xeon).", "rev-vdW-DF2 force constants of an adsorbate by finite differences in the DFT code, 2 runs (72 atoms): 749 to 808 s each on 16 vCPUs (AMD EPYC, Intel Xeon)."]}